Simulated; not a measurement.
{"formula": "TiW", "space_group": "Fd-3m", "property": "magnetocrystalline anisotropy and orbital moments", "method": {"name": "r²SCAN with spin–orbit coupling, by second variation with a local stand-in for r²SCAN's exchange–correlation kernel in the spins' response", "program": "dft", "known_error": "We haven't tested its orbital moments against measurements."}, "notes": ["Orbital moments are means over a site's atoms, within atomic spheres, in second variation, and positive where parallel to the atom's spin.", "The finest k-mesh has 512 points, with 48 empty bands and a smearing of 0.1 eV.", "The remaining notes are on the crystal's structure and ground state.", "r²SCAN can give a metal moments that are too large, or that the real one lacks, and can choose the wrong order."], "structure": {"origin_choice": 2, "cell": {"a": 6.366}, "sites": [["Ti", "8a", 0.125, 0.125, 0.125], ["W", "8b", 0.375, 0.375, 0.375]], "relaxed_in": "r²SCAN", "starting_structure": "an ordered model of a disordered alloy, made by putting other elements into a structure from the Materials Project or the Crystallography Open Database and relaxing it with the learned potential PET-OMat"}, "values": {"anisotropy_constant_MJ_per_m3": null, "spin_magnetisation_T": 0.36, "orbital_moments_μB": {"spins along a": {"Ti": -0.05, "W": -0.013}}}, "ground_state": {"method": "r²SCAN", "program": "dft", "energy_above_hull_meV_per_atom": 36, "magnetic_order": "ferromagnetic"}, "notes_on_the_results": {"notes": ["Spin–orbit coupling is added to the collinear state by second variation. In r²SCAN the spin moments within atomic spheres are Ti 0.76 μB.", "The crystal and its order are cubic, so to second order in the coupling no direction is favoured. The fourth-order constant that is left isn't calculated. In a metal it is usually some hundredths of a MJ/m³, but can be much more where an atom has a large orbital moment."]}, "run_times": {"this_property": ["r²SCAN single point with force-theorem magnetic anisotropy (4 atoms, 8×8×8 k-mesh, spin-polarised): 16 s on 4 vCPUs (AMD EPYC)."]}}